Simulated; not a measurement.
{"material": "amorphous Cr₅₀Al₂₅C₂₅", "nominal_atomic_percent": {"Al": 25.0, "C": 25.0, "Cr": 50.0}, "how_its_cells_were_made": "The learned potential PET-MAD-S 1.6 cooled 6 melts of about 96 atoms (starting temperature 2600 to 2800 K) at 70 to 78 K/ps, with its pressure corrected to DFT's, to 45% of their starting temperature, and then to 300 K in a few ps. VASP, in r²SCAN at one k-point, without spin, then relaxed each glass's atoms and volume at 0 K. So fast a quench leaves more disorder than a real glass has, and the composition may really crystallise or unmix.", "cell": "Number 2 of 6. One cell's values scatter about the glass's.", "atoms_in_the_cell": {"Al": 24, "C": 24, "Cr": 48}, "structure": {"method": "A learned potential's quench, relaxed in r²SCAN by VASP.", "cubic_cell_side_angstrom": 10.199, "positions_angstrom": {"Al": [[9.15, 5.8, 6.67], [4.52, 3.5, 6.75], [2.74, 8.74, 1.01], [3.19, 4.83, 1.92], [1.85, 7.27, 3.12], [9.15, 2.6, 6.84], [6.77, 2.16, 0.98], [6.09, 9.5, 1.12], [5.25, 7.01, 1.1], [9.6, 6.86, 3.87], [3.75, 9.78, 3.37], [5.89, 8.35, 3.58], [9.52, 2.58, 1.0], [9.2, 5.38, 1.6], [8.91, 4.19, 4.42], [8.47, 0.14, 1.75], [7.26, 7.19, 8.24], [1.93, 1.2, 2.3], [1.03, 3.77, 2.96], [0.38, 1.79, 4.78], [4.38, 2.52, 2.49], [4.12, 1.82, 4.88], [8.49, 8.87, 9.84], [4.58, 3.76, 0.17]], "C": [[6.68, 8.78, 7.01], [9.67, 0.53, 3.39], [5.28, 5.09, 4.02], [6.47, 2.8, 2.87], [7.22, 0.65, 4.96], [9.63, 9.3, 5.77], [7.08, 5.85, 1.73], [2.59, 5.99, 4.74], [0.87, 8.89, 6.12], [7.39, 5.28, 5.54], [2.18, 1.26, 0.14], [3.15, 6.78, 1.56], [0.24, 9.69, 8.74], [4.56, 0.6, 9.03], [1.04, 4.16, 7.53], [7.46, 1.49, 7.85], [5.41, 6.88, 9.25], [3.87, 9.17, 6.5], [0.32, 10.13, 2.32], [6.31, 3.94, 9.29], [1.98, 3.0, 4.58], [7.79, 7.74, 3.83], [8.42, 5.1, 8.51], [2.2, 1.19, 7.5]], "Cr": [[3.32, 2.21, 8.89], [9.7, 8.25, 7.52], [3.17, 5.81, 6.72], [3.52, 7.77, 5.12], [8.97, 0.95, 8.97], [1.14, 6.18, 7.95], [6.36, 10.04, 8.45], [2.39, 10.11, 8.97], [6.43, 1.86, 6.23], [5.0, 5.28, 8.34], [2.11, 2.83, 6.53], [2.48, 0.08, 5.7], [0.44, 0.41, 7.01], [4.06, 0.85, 0.72], [2.31, 8.23, 7.43], [8.0, 7.68, 1.88], [5.76, 4.53, 2.27], [7.02, 4.45, 7.32], [0.79, 9.4, 4.18], [8.14, 1.92, 3.56], [6.97, 5.56, 10.05], [0.49, 0.3, 0.35], [6.11, 0.85, 3.29], [10.19, 8.22, 1.61], [8.05, 10.13, 6.61], [1.49, 6.17, 0.53], [4.25, 6.56, 3.37], [2.6, 4.49, 8.82], [4.2, 0.88, 7.11], [3.27, 6.84, 9.41], [1.89, 3.11, 0.64], [8.32, 9.49, 4.21], [1.04, 4.75, 5.5], [10.18, 4.38, 9.38], [0.87, 2.39, 8.76], [7.34, 7.46, 5.76], [4.99, 7.75, 7.33], [5.47, 5.82, 5.84], [8.16, 3.13, 9.11], [0.89, 8.08, 9.61], [5.6, 9.73, 5.64], [4.57, 8.85, 9.41], [5.77, 2.25, 8.69], [9.34, 6.53, 9.49], [1.12, 7.02, 5.65], [3.46, 4.29, 4.45], [7.07, 6.0, 3.68], [6.33, 3.59, 4.71]]}}, "density": {"method": "The volume that VASP's r²SCAN gave after the learned potential's quench.", "known_error": "Against 31 measured amorphous metals it was 3% high on average, and its root-mean-square error in a change was 9%.", "g_per_cm3": 5.37}, "resistivity": {"method": "Calculated by the Kubo–Greenwood formula, in r²SCAN without spin, by our plane-wave PAW DFT code, at 500 eV on a shifted 3×3×3 mesh. The formula's delta function is broadened to a half-width of 0.1 eV at 1/e of its height. The conductivity is averaged over the axes. The structure is VASP's relaxed one, with no thermal motion, so the temperature enters only by the Fermi function. Spin–orbit coupling, localisation beyond the cell, and a real sample's impurities, voids and surfaces are left out.", "known_error": "It narrowly missed our bar on 93 measured amorphous metals with under 40% of Mn, Fe and Co. It was about 10% low on average, and the root-mean-square error of the logarithm was 26% (32% among films), against 53% for one constant. By a split made afterwards, the 71 that are based on transition metals give 21% against 28%, with 83% of clearly different pairs in the right order, where our bar is 85%. All ten that measure over 300 µΩ cm came out at 0.4 to 0.7 of that. Only one of the 93 held nitrogen, and none was a boride or phosphide of an early transition metal.", "cautions": ["Some of these results are doubtful; see the notes after them."], "at_300_k_microohm_cm": 225.0, "at_other_broadenings_microohm_cm": {"0.05 eV": 241.0, "0.2 eV": 206.0, "0.4 eV": 186.0}, "notes_on_the_results": {"cautions": ["In this cell, the program found no broadening at which the conductivity is level at 300 K.", "The ten checked alloys that were calculated at over 200 µΩ cm came out at 0.5 to 1.4 of their measured values, and mostly too low."]}}, "density_of_states": {"method": "Our sums over the same levels, in r²SCAN without spin, by our plane-wave PAW DFT code, each broadened by exp(−x²/s²) with s = 0.15 eV, and counting both spins.", "known_error": "It wasn't checked against measurements. A measured Sommerfeld coefficient is larger than the bare one, by the electrons' coupling to vibrations and spins.", "at_the_fermi_level_per_ev_and_atom": 0.65}, "run_times": ["r²SCAN ground state and Kubo–Greenwood sums in our DFT code (96 atoms): 144 s on 16 vCPUs (AMD EPYC)."]}